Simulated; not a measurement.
{"formula": "SrZrO3", "space_group": "Pnma", "property": "point defect", "of": {"defect": "interstitial H"}, "method": {"name": "DD-RSH-CAM supercell at one k-point, with the atoms relaxed from where r²SCAN left them after a search in PBEsol, and corrected for its size, with r²SCAN's changes of energy in a larger supercell of 200 atoms", "program": "VASP 6.6.1, with our DFT code for the band gap and the permittivities, and pydefect 0.10.1 for the correction", "known_error": "Hydrogen's levels were 0.13 eV from measured ones on average in eight semiconductors, though in wide gaps it came out deep where a shallow state is also seen; those tests had no larger supercell and no relaxation in the hybrid."}, "notes": ["Charges from +1 to −1 were calculated, in a supercell of 80 atoms whose images lie 11.6 Å apart. There, at one mean-value k-point, away from Γ, VASP relaxed 22 defect structures with PBEsol, and then, with r²SCAN, the best at each charge that the defect held. A relaxation stops, often at its first step in the second functional, once it is predicted to gain under 4 meV more in the first or 8 meV in the second, and that gain is counted. One that runs out of steps may have up to 50 meV left. The size correction (after Kumagai and Oba) uses a static permittivity of 33 to 38 by axis.", "Only its likeliest places were calculated, so a lower one may have been missed. Only the nearest neighbours are listed, so longer bonds may be left out.", "The remaining notes are on the crystal's structure and ground state.", "The gap in r²SCAN is typically 20 to 30% too narrow, by our tests."], "structure": {"cell": {"a": 5.839, "b": 8.209, "c": 5.794}, "sites": [["Sr", "4c", 0.0303, 0.25, 0.4933], ["Zr", "4a", 0, 0, 0], ["O", "4c", 0.4814, 0.25, 0.5744], ["O", "8d", 0.2147, 0.5393, 0.7145]], "relaxed_in": "r²SCAN", "starting_structure": "a measured one from the Crystallography Open Database"}, "values": {"host_band_gap_eV": 6.59, "stable_charges": [1, -1], "transition_levels": [{"charges": "+1/-1", "above_valence_band_eV": 5.09, "below_conduction_band_eV": 1.5}]}, "ground_state": {"method": "r²SCAN", "program": "our DFT code", "energy_above_hull_meV_per_atom": 0, "magnetic_order": "none"}, "notes_on_the_results": {"notes": ["VASP then relaxed the perfect cell and four of the defect's structures in DD-RSH-CAM, on the same lattice. The perfect cell's atoms moved by up to 0.03 Å, which gained 0.08 eV, and the defect's structures were given the same moves beforehand. The valence-band top is the perfect cell's highest level, moved by r²SCAN's step from its k-point to the true top. The gap of 6.59 eV is DD-RSH-CAM's by our DFT code on r²SCAN's structure, less the 0.01 eV by which relaxing narrowed it at the cell's k-point. DD-RSH-CAM's share of exact exchange falls from 100% at short range to 24% at long range, which is the inverse of the crystal's electronic permittivity, and is half way between at 0.3 Å. Where a band edge is made of d levels whose shell isn't full, DD-RSH-CAM's gap can be far too wide: by 1 to 3 eV in the monoxides from MnO to NiO (Liu et al., 2020, J. Phys.: Condens. Matter 32, 015502). In our tests it is 0.7 eV too wide in TiO₂, whose shell is empty, and in LiCoO₂, whose cobalt has no moment, it is 6.5 eV where HSE06 gives 4.2.", "With r²SCAN, VASP also relaxed the states that are stable or nearly so in a larger supercell, of 200 atoms whose images lie 15.4 Å apart, and corrected them likewise. That changed their energies by +0.01 eV at +1, +0.01 eV at 0 and +0.06 eV at −1. DD-RSH-CAM wasn't run in that cell, and its energies at those charges are given the same changes.", "As the Fermi level rises through the gap, the defect's charge goes from +1 to −1. (+1/−1) lies 5.09 eV above the valence-band top and 1.50 eV below the conduction-band bottom. It takes more than one electron at once (negative U), and there the charge 0 lies 1.42 eV higher.", "Counting from the valence-band top, the study from r²SCAN's energies, in HSE06's gap of 5.3 eV, has (+1/−1) at 4.10 eV. That puts (+1/−1) 1.22 eV below HSE06's conduction-band bottom.", "At a charge of +1, it has 1 O at 0.96 Å. At a charge of −1, it has 2 Zr at 2.14 Å, 3 O at 2.14 to 2.33 Å and 2 Sr at 2.36 to 2.50 Å.", "The defect's own relaxation in DD-RSH-CAM gained 0.04 eV at +1, 0.06 eV at 0 and 0.04 eV at −1.", "From H₂ gas at 1000 K and 1 bar, whatever else that would form, H⁺ costs −2.90 eV with the Fermi level at the valence-band top."]}, "run_times": {"this_property": ["Our DFT code, r²SCAN DFPT permittivity and Born charges with their ground state (20 atoms, 36 k-points, further k-points of its own for the field's response): 1.8 min on 4 vCPUs (Intel Xeon).", "Our DFT code, RPA@r²SCAN dielectric matrix at one q-point with its ground state (20 atoms, 2 k-points, 1,159 empty bands, 150 eV screening cutoff): 16 s on 16 vCPUs (AMD EPYC).", "Our DFT code, DD-RSH-CAM single point (20 atoms, 24 k-points): 35 s on 16 vCPUs (AMD EPYC).", "Our DFT code, DD-RSH-CAM's screened stand-in single point with band energies (20 atoms, 24 k-points, bands at 7 k-points): 96 s on 16 vCPUs (AMD EPYC).", "Our DFT code, r²SCAN single point (20 atoms, 36 k-points): 6 s on 4 vCPUs (Intel Xeon 6975P-C).", "Our DFT code, HSE06 single point with band energies (20 atoms, 24 k-points, bands at 7 k-points): 3.4 min on 16 vCPUs (Intel Xeon).", "Our DFT code, r²SCAN single point with band energies (20 atoms, 64 k-points, bands at 4 k-points): 8 s on 4 vCPUs (AMD EPYC 9R45).", "Our DFT code, r²SCAN DFPT Γ-point phonons, permittivity and Born charges with their ground state (20 atoms, 36 k-points, further k-points of its own for the field's response): 36 s on 16 vCPUs (Intel Xeon).", "pydefect, finite-size charge corrections, 29 runs: 2 to 3 s each on 4 vCPUs, summing to 65 s.", "Its runs, timed or not, include those on the perfect crystal, and the semilocal search for the defect's structures."]}}